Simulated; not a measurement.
{"formula": "Sc6SnSb2Se3", "space_group": "C2/m", "property": "orbital make-up of the electronic states", "method": {"name": "r²SCAN, with Löwdin's projections of the states", "program": "our DFT code", "known_error": "In our tests on 61 crystals, our DFT code and VASP agreed within 0.05 eV on a centre and 1 point on a share nine times in ten, but another choice of orbitals often changes a share by 10 to 60% of itself, and typically moves a centre by 0.1 eV, or by 0.3 for an early metal's d and 0.7 for a metal's p."}, "notes": ["Our DFT code projects the states on free atoms' orbitals, made orthogonal by Löwdin's method, and our own script averages over energy, so counts and shares are approximate.", "A shell's centre is the mean energy of the middle 80% of its filled states, over all its element's atoms, and its marks are the means around their 10% and 90% points. Its count includes its share of the bonds, so a formally empty shell has one too.", "Energies are from the Fermi level, and states are counted down to −17 eV. A shell may have gaps between its marks, so its centre is a mean and needn't be a level. Weight in a distant band can pull a mark far out, and the centre too.", "Densities of states are of both spins, and are converged to about 5%, except beside narrow peaks and in dips. Those at the Fermi level are averaged over about 0.1 eV, so beside a steep edge they take in its tail.", "The rest of the states lies in shells that aren't named, such as most elements' outer s, or in no orbital, as between the atoms. Most metals' empty p shells aren't projected on, so their neighbours' counts and shares take in part of that weight.", "The d shell of Sc is wide enough to take in part of the neighbours' states, so its weight in the filled states and at the Fermi level can be too high.", "These states are calculated without spin–orbit coupling, which would split Sb 5p, Se 4p and Sn 5p."], "values": {"filled_shells": {"Sc 3d": {"electrons_per_atom": 1.9, "centre_eV": -2.8, "lower_mark_eV": -7.2, "upper_mark_eV": -0.4}, "Sn 5s": {"electrons_per_atom": 1.5, "centre_eV": -7.65, "lower_mark_eV": -8.2, "upper_mark_eV": -5.5}, "Sn 5p": {"electrons_per_atom": 3.3, "centre_eV": -2.04, "lower_mark_eV": -4.5, "upper_mark_eV": -0.9}, "Sb 5s": {"electrons_per_atom": 1.6, "centre_eV": -10.01, "lower_mark_eV": -10.6, "upper_mark_eV": -8.4}, "Sb 5p": {"electrons_per_atom": 4.0, "centre_eV": -3.03, "lower_mark_eV": -5.0, "upper_mark_eV": -1.7}, "Se 4p": {"electrons_per_atom": 4.8, "centre_eV": -4.95, "lower_mark_eV": -6.0, "upper_mark_eV": -3.6}}, "states_at_the_fermi_level_per_eV_per_atom": 0.36, "mean_states_per_eV_per_atom_in_ranges_from_the_fermi_level": {"−1.5 to 0 eV": 0.3, "−0.3 to 0 eV": 0.32, "0 to 0.3 eV": 0.46, "0 to 1.5 eV": 1.05}, "shares_at_the_fermi_level_percent": {"Sc 3d": 82, "Sb 5p": 4, "Se 4p": 4, "Sn 5p": 3, "the rest": 7}, "states_at_the_fermi_level_per_eV_per_atom_of_its_element": {"Sc 3d": 0.6, "Sn 5s": 0.003, "Sn 5p": 0.15, "Sb 5s": 0.003, "Sb 5p": 0.09, "Se 4p": 0.051}}, "structure": {"cell": {"a": 17.564, "b": 3.999, "c": 8.074, "beta": 104}, "sites": [["Sc", "4i", 0.1647, 0, 0.5883], ["Sc", "4i", 0.1675, 0, 0.075], ["Sc", "4i", 0.4965, 0, 0.2531], ["Sn", "2a", 0, 0, 0], ["Sb", "4i", 0.3338, 0, 0.6677], ["Se", "2c", 0, 0, 0.5], ["Se", "4i", 0.3323, 0, 0.1676]], "relaxed_in": "r²SCAN", "starting_structure": "a calculated one from the Alexandria database"}, "ground_state": {"method": "r²SCAN", "program": "our DFT code", "energy_above_hull_meV_per_atom": 46, "magnetic_order": "none"}, "notes_on_the_results": {"notes": ["Within 1.5 eV of the Fermi level the density of states, per eV and atom and averaged over about 0.1 eV, is highest (2.35) at the upper end of that range. Within 1.5 eV of the Fermi level it is lowest (0.21) at −0.55 eV."]}, "run_times": {"this_property": ["Our DFT code, r²SCAN single point with density of states (12 atoms, 405 k-points, 2,601-point k-mesh for the density of states): 85 s on 16 vCPUs (AMD EPYC)."]}}